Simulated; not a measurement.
{"formula": "Cu2HgSnTe3S", "space_group": "I-42m", "property": "random alloy", "of": {"alloy": "Cu2HgSn(Te1-xSx)4", "x": 0.25}, "method": {"name": "r²SCAN+rVV10 on a special quasirandom cell of 80 atoms, at 0 K and without the entropy of mixing; the gap is HSE06's without spin–orbit coupling, self-consistent on one k-point, plus what a dense mesh adds in the end members, and with degenerate band edges averaged", "program": "The DFT code, and icet 4.0 for the arrangement", "known_error": "In our tests on 80 compounds of Cu or Ag, HSE06 missed the measured gap by 0.35 eV on average, and was usually too narrow."}, "notes": ["The distances are means over each shared site's 4 nearest atoms.", "Coordinates of k are in the reciprocal axes of the conventional cell."], "values": {"band_gap_eV": 0.41, "band_gap_with_spin_orbit_eV": null, "gap_type": "direct", "valence_top_at": "Γ", "conduction_bottom_at": "Γ", "gaps_to_the_conduction_edge_at_other_points_eV": {"zone-boundary point k = (0.5, 0.5, 0)": 0.59}, "bowing_at_this_x_eV": null, "end_members_gaps_in_this_structure_eV": {"Cu2HgSnS4": 0.71}, "mixing_energy_meV_per_atom": 22.1, "interaction_parameter_eV_per_shared_site": 0.236, "formation_energy_eV_per_atom": -0.198, "density_g_per_cm3": 6.54, "volume_Å3_per_atom": 27.33, "volume_above_vegards_law_percent": -0.1, "mean_nearest_neighbour_distances_Å": {"Cu–Te": 2.58, "Cu–S": 2.29, "Hg–Te": 2.81, "Hg–S": 2.64, "Sn–Te": 2.78, "Sn–S": 2.5}}, "structure": {"cell": {"a": 6.044, "c": 11.974}, "sites": [["Cu", "4d", 0, 0.5, 0.25], ["Hg", "2a", 0, 0, 0], ["Sn", "2b", 0, 0, 0.5], [{"Te": 0.75, "S": 0.25}, "8i", 0.2457, 0.2457, 0.3576]], "relaxed_in": "r²SCAN+rVV10", "starting_structure": "one between the relaxed Cu2HgSnTe4 and Cu2HgSnS4, both begun in the structure of Cu2HgSnTe4, which is a calculated one from the Materials Project"}, "ground_state": {"method": "r²SCAN+rVV10", "program": "dft", "energy_above_hull_meV_per_atom": 39}, "notes_on_the_results": {"notes": ["The gap with spin–orbit coupling has no value, since the coupling was calculated in r²SCAN+rVV10, whose gap is too small here, beside the coupling's strength in these elements, for its change to be carried over safely to HSE06.", "The bowing has no value, since Cu2HgSnTe4 has no gap without exact exchange, and in HSE06 its bands may come closer than the 0.39 eV at the points that were read, or be inverted.", "Among measured and predicted phases the hull is of Cu5Sn2Te7 (C2), HgTe (F-43m), Cu3SnS4 (I-42m) and SnTe (Fm-3m), and lies 17 meV per atom below the end members in this structure, from which the mixing energy is taken.", "The structure is the supercell's average, in Cu2HgSnTe4's symmetry, and the atoms lie up to 0.44 Å from its sites. A learned potential took the relaxation's first steps, and DFT finished it.", "The formation energy is relative to fcc Cu, solid Hg, grey Sn, trigonal Te and orthorhombic S₈."]}, "run_times": {"this_property": ["r²SCAN+rVV10 single point, 5 runs (8 atoms): from 11 s (147 k-points, light settings) to 56 s (392 k-points) on 4 vCPUs, summing to 2.3 min.", "r²SCAN+rVV10 relaxation (8 atoms, 147 k-points, 5 steps): 12 s on 16 vCPUs (AMD EPYC).", "r²SCAN+rVV10 single point with band energies, 2 runs (8 atoms, 200 k-points): 13 s (bands at 100 k-points) and 22 s (bands at 301 k-points) on 16 vCPUs (AMD EPYC).", "r²SCAN+rVV10 single point with band energies, 4 runs: from 5 s (8 atoms, 10 k-points, bands at 3 k-points) to 10 min (80 atoms, 1 k-point, bands at 6 k-points) on 4 vCPUs (Intel Xeon), summing to 11 min.", "r²SCAN+rVV10 single point with density of states (8 atoms, 75 k-points, 600-point k-mesh for the density of states): 47 s on 4 vCPUs (Intel Xeon).", "r²SCAN+rVV10+SOC single point with density of states (8 atoms, 75 k-points, 600-point k-mesh for the density of states): 70 s on 16 vCPUs (AMD EPYC).", "r²SCAN+rVV10+SOC single point with band energies (8 atoms, 75 k-points, bands at 8 k-points): 16 s on 16 vCPUs (AMD EPYC).", "r²SCAN+rVV10+SOC single point with band energies, 2 runs (8 atoms, 10 k-points, bands at 3 k-points): 12 to 28 s each on 4 vCPUs (Intel Xeon).", "The learned potential PET-MAD, first guess at the structure, which DFT may not use (8 atoms): 12 s on 4 vCPUs (AMD EPYC).", "r²SCAN+rVV10 single point, 7 runs (8 atoms): from 10 s (200 k-points, light settings) to 21 s (80 k-points) on 4 vCPUs (AMD EPYC), summing to 1.7 min.", "r²SCAN+rVV10 relaxation, 2 runs: 7 s (8 atoms, 245 k-points, 5 steps) and 1.8 min (80 atoms, 2×2×2 k-mesh, 4 steps) on 16 vCPUs (AMD EPYC).", "r²SCAN+rVV10 single point with band energies, 2 runs (8 atoms, 245 k-points): 13 s (bands at 115 k-points) and 22 s (bands at 401 k-points) on 16 vCPUs (AMD EPYC).", "r²SCAN+rVV10 single point with band energies, 2 runs (8 atoms, 245 k-points): 10 s (bands at 11 k-points) and 12 s (bands at 14 k-points) on 4 vCPUs (AMD EPYC).", "The learned potential PET-MAD, relaxations of the shaken end members, with the choice of their supercell (80 atoms): 53 s on 4 vCPUs (AMD EPYC).", "HSE06 single point with band energies, 4 runs (8 atoms, bands at 3 k-points): from 21 s (10 k-points) to 3.5 min (75 k-points) on 16 vCPUs (Intel Xeon), summing to 6.8 min.", "icet and the learned potential PET-MAD, search for a special quasirandom structure, and its relaxation to start DFT from (80 atoms): 66 s on 4 vCPUs (AMD EPYC).", "HSE06 single point with unfolded bands (80 atoms, 1 k-point, bands at 2 k-points): 26 min on 32 vCPUs (AMD EPYC).", "HSE06 single point with unfolded bands (80 atoms, 1 k-point, bands at 1 k-point): 14 min on 60 vCPUs (Intel Xeon).", "r²SCAN+rVV10+SOC single point with band energies (80 atoms, 1 k-point, bands at 1 k-point): 85 s on 16 vCPUs (AMD EPYC).", "Together these used 33 vCPU-hours.", "Of these, the runs added for a random alloy's supercell (methods run: r²SCAN+rVV10, a learned potential, HSE06, r²SCAN+rVV10+SOC) used 32 vCPU-hours.", "A calculation may also rest on runs that weren't added for it.", "Its runs, timed or not, include those on its pure end members."]}}